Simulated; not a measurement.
{"formula": "Sr4CoRe2O12", "space_group": "R-3m", "property": "band gap and magnetic moments under pressure", "method": {"name": "r²SCAN+U (U = 2.3 eV on Co), from cells of slightly less and more volume with the shape and atoms relaxed, at 0 K", "program": "dft", "known_error": "In our tests of r²SCAN on nine mostly stiff crystals without moments, the gap's dE/d ln V was on average 1.0 eV from the measured one and its dE/dP 7 meV per GPa, though a soft crystal's error per GPa can be many times that, and those tests say nothing of a magnet's slopes."}, "notes": ["The slopes leave out spin–orbit coupling, which can change them.", "The remaining notes are on the crystal's structure and ground state.", "In our tests on oxides, the gap in r²SCAN with a U missed measured ones by 0.5 eV on average, and was about as often too wide as too narrow.", "r²SCAN+U can choose the wrong magnetic order, or give one to a crystal that really has none."], "caution": "Some of these results are doubtful; see the notes after them.", "structure": {"cell": {"a": 5.54, "c": 26.85}, "sites": [["Sr", "6c", 0, 0, 0.1326], ["Sr", "6c", 0, 0, 0.2918], ["Co", "3a", 0, 0, 0], ["Re", "6c", 0, 0, 0.4209], ["O", "18h", 0.1584, 0.8416, 0.623], ["O", "18h", 0.1623, 0.8377, 0.4564]], "relaxed_in": "r²SCAN+U (U = 2.3 eV on Co)", "starting_structure": "a calculated one from the Open Quantum Materials Database"}, "values": {"gap_slope_with_pressure_meV_per_GPa": null, "gap_slope_with_log_volume_eV": null, "least_direct_gap_slope_with_log_volume_eV": null, "log_moment_slope_with_log_volume": null, "hydrostatic_bulk_modulus_GPa": null}, "ground_state": {"method": "r²SCAN+U", "program": "dft", "energy_above_hull_meV_per_atom": 0, "band_gap_eV": 1.47, "band_gap_with_spin_orbit_eV": 1.43, "magnetic_order": "antiferromagnetic"}, "notes_on_the_results": {"notes": ["Under pressure the cell has a strain that costs next to nothing, so no slope is given.", "Its elastic constants didn't settle whether the structure is mechanically stable, and these results are for it with its symmetry kept."]}, "run_times": {"this_property": ["r²SCAN+U relaxation in a fixed cell, 5 runs (38 atoms, 80 k-points, spin-polarised): from 71 s (4 steps) to 3.2 min (8 steps) on 16 vCPUs (AMD EPYC), summing to 12 min."]}}